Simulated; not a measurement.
{"formula": "TbPO4", "space_group": "I4_1/amd", "property": "the elastic constants, and the bulk, shear and Young's moduli", "method": {"name": "small strains, starting from the crystal as relaxed in vdW-DF-cx", "program": "VASP 6.6.1", "run_in": "vdW-DF-cx", "as_run": ["VASP strained the relaxed crystal, in vdW-DF-cx."], "in_general": "The cell is strained slightly along each independent direction, its atoms are relaxed, and the elastic constants are read from the stresses, in the ground state's own method and magnetic order. The moduli are Hill's means for a dense polycrystal at 0 K. They say how a perfect crystal gives at first, and nothing of when it yields or breaks. Our DFT code, VASP or ABINIT gives the forces and stresses, and our own scripts fit the constants to them. Outside our DFT code they also relax the atoms, and they correct VASP's stress for its cutoff.", "caveats": ["Our PAW files hold the 4f electrons of Tb in the core, as those of a trivalent ion, so its 4f moments and levels are left out unless a method treats that shell by name."]}, "notes": ["VASP strained the relaxed crystal, in vdW-DF-cx."], "caution": "Some of these results are doubtful; see the notes after them.", "structure": {"origin_choice": 2, "cell": {"a": 6.919, "c": 6.047}, "sites": [["Tb", "4a", 0, 0.75, 0.125], ["P", "4b", 0, 0.25, 0.375], ["O", "16h", 0, 0.0746, 0.2152]], "relaxed_in": "vdW-DF-cx", "starting_structure": "a measured one from the Crystallography Open Database"}, "values": {"bulk_modulus_in_GPa": 150, "shear_modulus_in_GPa": 62, "Young's_modulus_in_GPa": 163}, "notes_on_the_results": {"notes": ["Elastic constants in GPa (atoms relaxed under strains of about 1%, x along a and y in the plane of a and b): C₁₁ = 283, C₁₂ = 30.7, C₁₃ = 98.2, C₃₃ = 366, C₄₄ = 72.2, C₆₆ = 15.0.", "A polycrystal, by Hill's mean: bulk modulus 150 GPa, shear modulus 61.8 GPa, Young's modulus 163 GPa, Poisson's ratio 0.32. The crystal is so anisotropic that the mean is only a rough guide, since Reuss's and Voigt's bounds put the shear modulus between 44.6 and 78.9 GPa."]}, "run_times": {"this_calculation": ["The learned potential PET-OMat, finite-difference Hessian to precondition DFT's relaxation, 4 runs (12 atoms): 12 to 13 s each on 4 vCPUs (Intel Xeon), summing to 50 s.", "VASP, vdW-DF-cx relaxation in a fixed cell for the elastic constants, 4 runs (12 atoms, 5×5×5 k-mesh): from 2.0 min (2 steps) to 3.7 min (3 steps) on 16 vCPUs (Intel Xeon), summing to 11 min.", "Together these used 3.0 vCPU-hours."]}}